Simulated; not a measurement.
{"formula": "Sc8Ga2Bi", "space_group": "C2/m", "property": "relaxed structure and formation energy", "method": {"name": "r²SCAN", "program": "our DFT code", "known_error": "On alloys and other crystals with few anions or none in our tests, it missed measured formation enthalpies by 0.05 eV per atom and volumes by 1.5% on average. Its competing phases and elements may have used any of our builds. Put on one zero, their energies agreed within 0.13 meV per atom in nine of ten, but about one magnetic run in fifty ended in another state."}, "notes": ["A learned potential took the relaxation's first steps, and DFT finished it. No distortion of lower symmetry was looked for, except any that an order of spins or orbitals brings, so the crystal may be unstable against one.", "The values with spin–orbit coupling rest on a further run, with no atom moved and the spins started along c. All the others leave it out. In our tests on six compounds, our DFT code and VASP differed by 0.01 eV per atom on average in the coupling's effect on the formation energy.", "The hull is built from a list of measured and predicted phases of these elements, in the same method. Most of those were relaxed by a learned potential and then loosely by DFT, which in a few left the potential's cell as it was.", "In our tests the cohesive energies of 22 transition metals missed by 0.4 eV per atom on average, and a compound carries its elements' errors in proportion.", "Without spin–orbit coupling, which lowers free atoms of Tl, Pb, Bi and Po, the cohesive energy is too high.", "The states at the Fermi level are averaged over about 0.1 eV.", "A label such as Sc1 counts that element's sites, in the structure's order.", "The formation energy is relative to hcp Sc (ferromagnetic in r²SCAN, unlike the real metal; the moments lower that metal by about 40 meV per Sc atom), α-Ga and rhombohedral Bi.", "Our list of phases has no other structure of this formula, so none was compared."], "caution": "Some of these results are doubtful; see the notes after them.", "values": {"formation_energy_eV_per_atom": -0.4, "energy_above_hull_meV_per_atom": 76, "cohesive_energy_eV_per_atom": 4.05, "band_gap_eV": 0.0, "states_at_fermi_level_per_eV_per_atom": 0.75, "unenhanced_sommerfeld_coefficient_mJ_per_K2_per_mol_of_atoms": 1.78, "density_g_per_cm3": 4.81, "volume_Å3_per_atom": 22.21, "magnetic_order": "antiferromagnetic", "kind_of_order_is_decided_in_this_method": false, "net_moment_μB_per_formula_unit": 0.0, "formation_energy_with_spin_orbit_eV_per_atom": -0.39, "band_gap_with_spin_orbit_eV": 0.0, "states_at_fermi_level_with_spin_orbit_per_eV_per_atom": 0.75, "dimensions_of_bonding": 3, "is_polar": false, "nearest_neighbours_Å": {"Sc–Ga": 2.81, "Sc–Bi": 3.12}, "neighbours": {"Sc1": "3 Ga (2 at 2.85 and 1 at 3.56 Å), 9 Sc at 3.11 to 3.39 Å and 1 Bi at 3.20 Å", "Sc2": "3 Ga (1 at 2.81 and 2 at 3.16 Å), 8 Sc at 3.00 to 3.35 Å and 1 Bi at 3.12 Å [distorted cuboctahedron]", "Sc3": "3 Ga (2 at 2.87 and 1 at 2.95 Å), 8 Sc at 3.17 to 3.53 Å and 2 Bi at 3.39 Å", "Sc4": "1 Ga at 2.85 Å, 9 Sc at 3.05 to 3.53 Å and 2 Bi at 3.28 Å", "Ga": "10 Sc (9 at 2.81 to 3.16 and 1 at 3.56 Å)", "Bi": "12 Sc at 3.12 to 3.39 Å [cuboctahedron]"}, "shortest_distances_of_other_pairs_Å": {"Ga–Ga": 3.97}, "lowest_mixture_of_other_formulas": [{"formula": "Sc2Ga", "space_group": "P6_3/mmc", "share_of_atoms": 0.545, "formation_energy_eV_per_atom": -0.543, "structure_is_by_analogy": true}, {"formula": "Sc2Bi", "space_group": "P4/nmm", "share_of_atoms": 0.273, "formation_energy_eV_per_atom": -0.66, "structure_is_by_analogy": true}, {"formula": "Sc", "share_of_atoms": 0.182}], "energy_above_that_mixture_meV_per_atom": 76}, "structure": {"cell": {"a": 15.788, "b": 4.516, "c": 7.537, "beta": 114.61}, "sites": [["Sc", "4i", 0.0996, 0, 0.4669], ["Sc", "4i", 0.1816, 0, 0.9304], ["Sc", "4i", 0.3317, 0, 0.753], ["Sc", "4i", 0.4559, 0, 0.2651], ["Ga", "4i", 0.2916, 0, 0.3347], ["Bi", "2a", 0, 0, 0]], "relaxed_in": "r²SCAN", "before_relaxation": {"source": "a calculated one from the Alexandria database", "space_group": "C2/m", "cell": {"a": 15.818, "b": 4.49, "c": 7.441, "beta": 111.43}, "sites": [["Sc", "4i", 0.1001, 0, 0.4628], ["Sc", "4i", 0.1825, 0, 0.9378], ["Sc", "4i", 0.3362, 0, 0.7594], ["Sc", "4i", 0.4483, 0, 0.2744], ["Ga", "4i", 0.2822, 0, 0.3365], ["Bi", "2a", 0, 0, 0]]}}, "notes_on_the_results": {"notes": ["The magnetic order is undecided, since the lowest states are too close to rank with confidence. DFT often gives a metal weak moments that the real one lacks, so this one's may not be real."]}, "run_times": {"relaxation_and_ground_state": ["The learned potential PET-MAD, first guess at the structure, which DFT may not use (11 atoms): 14 s on 4 vCPUs (AMD EPYC).", "Our DFT code, r²SCAN single point, 2 runs (11 atoms): 13 s (135 k-points, light settings) and 20 s (45 k-points, spin-polarised) on 4 vCPUs (AMD EPYC).", "Our DFT code, r²SCAN single point, 13 runs: from 11 s (11 atoms, 135 k-points, spin-polarised, light settings) to 77 s (22 atoms, 216 k-points, spin-polarised) on 16 vCPUs (AMD EPYC), summing to 5.8 min.", "Our DFT code, r²SCAN relaxation, 3 runs: from 29 s (11 atoms, 160 k-points, 10 steps) to 2.5 min (22 atoms, 216 k-points, spin-polarised, 7 steps) on 16 vCPUs (AMD EPYC), summing to 3.7 min.", "Our DFT code, r²SCAN single point with band energies (22 atoms, 216 k-points, bands at 168 k-points, spin-polarised): 99 s on 16 vCPUs (AMD EPYC).", "Our DFT code, r²SCAN single point with density of states (22 atoms, 40 k-points, 320-point k-mesh for the density of states, spin-polarised): 37 s on 16 vCPUs (AMD EPYC).", "Our DFT code, r²SCAN+SOC single point with density of states (22 atoms, 40 k-points, 320-point k-mesh for the density of states): 3.7 min on 16 vCPUs (AMD EPYC).", "Together these used 4.2 vCPU-hours."]}}